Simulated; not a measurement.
{"formula": "NbRuSb", "space_group": "F-43m", "property": "large polarons", "method": {"name": "r²SCAN, by Fröhlich's model and Feynman's solution of it, from the band masses, the Born charges and the vibrations at Γ", "program": "dft", "known_error": "In our tests on six simple semiconductors and halides, the electrons' coupling lay within 20% of the value that follows from measurements in five (listed by Devreese, arXiv:cond-mat/0004497) and was half of it in CuCl (whose measured phonon we took from memory), and holes, edges of d or f bands and compounds of Pb, Bi or Po weren't tested."}, "notes": ["Spin–orbit coupling is left out. Where the edge is made of the p, d or f levels of Sb, it can change a mass severalfold, and the other values change with the mass.", "Masses are in electron masses, at the polar phonons' energy from each band edge, and α is the Fröhlich coupling. The model leaves out short-range forces, which can trap a carrier whatever its α."], "caution": "Some of these results are doubtful; see the notes after them.", "structure": {"cell": {"a": 6.162}, "sites": [["Nb", "4a", 0, 0, 0], ["Ru", "4c", 0.25, 0.25, 0.25], ["Sb", "4b", 0.5, 0.5, 0.5]], "relaxed_in": "r²SCAN", "starting_structure": "a calculated one from the Materials Project"}, "values": {"electron_frohlich_coupling": 0.227, "electron_polaron_binding_meV": 8.3, "electron_polaron_mass_m_e": 0.32, "hole_frohlich_coupling": 0.334, "hole_polaron_binding_meV": 12, "hole_polaron_mass_m_e": 0.74, "mean_longitudinal_polar_phonon_meV": 36}, "ground_state": {"method": "r²SCAN", "program": "dft", "energy_above_hull_meV_per_atom": 0, "magnetic_order": "none"}, "notes_on_the_results": {"notes": ["ε∞ is 20.12 and ε₀ is 34.9, and 1/ε∞ − 1/ε₀, as a mean over directions, is 0.0211. The longitudinal polar modes that screen most lie at about 37 meV.", "Electrons, at X: the conductivity mass is 0.30, and α uses ⟨√m⟩² = 0.31. Summed over the polar modes, α is 0.23, and with a mean phonon of 36 meV the length √(ħ/2mω) is 18.3 Å. The polaron is bound by 8.3 meV, and its mass is 0.32.", "Holes, at L: the conductivity mass is 0.70, and α uses ⟨√m⟩² = 0.67, over 2 bands. Summed over the polar modes, α is 0.33, and with a mean phonon of 36 meV the length √(ħ/2mω) is 12.4 Å. The polaron is bound by 12.2 meV, and its mass is 0.74.", "With so narrow a calculated gap, ε∞ and a light band's mass can be far off, and the polarons' values with them.", "The remaining notes are on the crystal's structure and ground state.", "Without spin–orbit coupling, a narrow gap in r²SCAN of a compound of Sb, Te, Hg or Tl can be too wide as well as too narrow."]}, "run_times": {"this_property": ["r²SCAN DFPT Γ-point phonons, permittivity and Born charges with their ground state (3 atoms, 6×6×6 k-mesh, 6×6×6 k-mesh for the density and further k-points of its own for the field's response): 14 s on 4 vCPUs (AMD EPYC).", "r²SCAN single point with band energies, 2 runs (3 atoms, 7×7×7 k-mesh): 5 s (bands at 56 k-points) and 5 s (bands at 35 k-points) on 4 vCPUs (AMD EPYC).", "Together these used 96 vCPU-seconds."]}}